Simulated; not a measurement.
{"formula": "Li2MnAlO4", "space_group": "P2_1/c", "property": "Bader charges", "method": {"name": "r²SCAN+U (U = 1.7 eV on Mn), with Bader's analysis of the density", "program": "our DFT code", "known_error": "In our tests on over 100 crystals, our DFT code's and VASP's mean charges of an element differed by 0.01 e in the median, and by about 0.3 e at most, in perchlorates, where our DFT code's match a calculation with all the electrons."}, "notes": ["Sites are numbered by element in the order of the structure's list, and are given only where an element's atoms differ by 0.05 e or more.", "A Bader charge is not an oxidation state: in a salt it's usually smaller, and in an alloy it also counts how the atoms share the space.", "Our own script averages the atoms' charges, and gives any maximum of the density on a bond between two like atoms of a non-metal or metalloid to those atoms.", "The remaining notes are on the crystal's structure and ground state.", "In our tests on oxides, the gap in r²SCAN with a U missed measured ones by 0.5 eV on average, and was about as often too wide as too narrow.", "r²SCAN+U can choose the wrong magnetic order, or give one to a crystal that really has none."], "values": {"mean_charges_e": {"Li": 0.9, "Mn": 1.77, "Al": 2.57, "O": -1.53}, "charges_of_unlike_sites_e": {"O1": -1.49, "O2": -1.6, "O3": -1.57, "O4": -1.47}, "mean_basin_volumes_Å3": {"Li": 2.9, "Mn": 9.0, "Al": 3.4, "O": 15.1}}, "structure": {"cell": {"a": 5.226, "b": 5.869, "c": 10.912, "beta": 110.61}, "sites": [["Li", "4e", 0.0621, 0.1569, 0.1958], ["Li", "4e", 0.3069, 0.1544, 0.9309], ["Mn", "4e", 0.4386, 0.6802, 0.8161], ["Al", "4e", 0.1885, 0.6726, 0.0574], ["O", "4e", 0.0953, 0.6853, 0.6825], ["O", "4e", 0.1888, 0.1408, 0.558], ["O", "4e", 0.2974, 0.6814, 0.4422], ["O", "4e", 0.4485, 0.1647, 0.315]], "relaxed_in": "r²SCAN+U (U = 1.7 eV on Mn)", "starting_structure": "a calculated one from the Materials Project"}, "ground_state": {"method": "r²SCAN+U", "program": "our DFT code", "energy_above_hull_meV_per_atom": 61, "magnetic_order": "antiferromagnetic"}, "run_times": {"this_property": ["Our DFT code, r²SCAN+U single point with Bader charges (32 atoms, 120 k-points, spin-polarised): 2.4 min on 16 vCPUs (Intel Xeon)."]}}